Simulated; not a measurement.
{"formula": "CrP", "space_group": "P-6m2", "property": "relaxed structure and formation energy", "method": {"name": "r²SCAN", "program": "dft", "known_error": "On compounds other than oxides and halides in our tests, it missed measured formation enthalpies by 0.06 eV per atom and volumes by 1.6% on average. Its competing phases and elements may have used any of our builds. Put on one zero, their energies agreed within 0.13 meV per atom in nine of ten, but about one magnetic run in fifty ended in another state."}, "notes": ["A learned potential took the relaxation's first steps, and DFT finished it. No distortion of lower symmetry was looked for, except any that an order of spins or orbitals brings, so the crystal may be unstable against one.", "The hull is built from a list of measured and predicted phases of these elements, in the same method. Most of those were relaxed by a learned potential and then loosely by DFT, which in a few left the potential's cell as it was.", "In our tests the cohesive energies of 22 transition metals missed by 0.4 eV per atom on average, and a compound carries its elements' errors in proportion.", "The states at the Fermi level are averaged over about 0.1 eV.", "The formation energy is relative to antiferromagnetic bcc Cr and black P (measured enthalpies usually start from red P or else from white P, which lies higher).", "r²SCAN puts the magnetic metals Cr, Fe and Co too low in energy beside many of their compounds, so one that has been made can seem unstable, most of all where that element is among its competing phases. In our tests, the formation energies of CoSb, Co₂P, Zr₂Co, HfCo₂, FeGe, FeSi and Cr₃Si lay about 0.1 to 0.2 eV per atom above measured ones, but those of Pt's alloys with Cr or Fe (CrPt₃, FePt, FePt₃ and Fe₃Pt) lay about as far below."], "structure": {"cell": {"a": 3.063, "c": 2.976}, "sites": [["Cr", "1a", 0, 0, 0], ["P", "1d", "1/3", "2/3", 0.5]], "relaxed_in": "r²SCAN", "before_relaxation": {"source": "a calculated one from the Open Quantum Materials Database", "space_group": "P-6m2", "cell": {"a": 3.075, "c": 2.995}, "sites": [["Cr", "1a", 0, 0, 0], ["P", "1d", "1/3", "2/3", 0.5]]}}, "values": {"formation_energy_eV_per_atom": -0.391, "energy_above_hull_meV_per_atom": 180, "cohesive_energy_eV_per_atom": 3.83, "band_gap_eV": 0.0, "states_at_fermi_level_per_eV_per_atom": 0.47, "unenhanced_sommerfeld_coefficient_mJ_per_K2_per_mol_of_atoms": 1.1, "density_g_per_cm3": 5.7, "volume_Å3_per_atom": 12.09, "magnetic_order": "none", "dimensions_of_bonding": 3, "is_polar": false, "nearest_neighbours_Å": {"Cr–P": 2.31}, "neighbours": {"Cr": "6 P at 2.31 Å and 8 Cr (2 at 2.98 and 6 at 3.06 Å) [CrP₆ trigonal prism]", "P": "6 Cr at 2.31 Å"}, "lowest_mixture_of_other_formulas": [{"formula": "Cr4P3", "space_group": "C2/m", "share_of_atoms": 0.7, "formation_energy_eV_per_atom": -0.501, "structure_is_by_analogy": true}, {"formula": "CrP2", "space_group": "Pnnm", "share_of_atoms": 0.3, "formation_energy_eV_per_atom": -0.419, "structure_is_by_analogy": true}], "energy_above_that_mixture_meV_per_atom": 85}, "measured": ["Measured on CrP (Pnma): density 5.49 g/cm³ (theoretical density).", "Measured on CrP (Pnma): formation enthalpy -124.2 kJ/mol (298.15 K, chemical vapour transport equilibria).", "Measured on CrP (Pnma): formation enthalpy -106.7 kJ/mol (298 K).", "Measured on CrP (Pnma): formation enthalpy -106.7 kJ/mol, or -0.5529 eV/atom (298 K).", "Measured on CrP (Pnma): volume 12.47 Å³/atom (diffraction)."], "notes_on_the_results": {"notes": ["Through its 6 P, Cr shares faces with 2 Cr, edges with 6 Cr, and corners with 12 Cr (Cr–P–Cr 135°).", "The crystal lies 180 meV per atom above another structure of this formula, one from the Materials Project in space group Pnma. That structure has a formation energy of −0.571 eV per atom and 13.9 Å³ per atom, and is listed with 8 atoms in its primitive cell. On its own mesh of k-points, that structure's gap is zero in r²SCAN (a full calculation may find another magnetic order, and a gap that differs by about 1 eV). The Materials Project or the COD lists a sample in that space group.", "The relaxed crystal is itself among the listed phases, one built by analogy with a form of MoP.", "This is the lowest state found from 12 collinear starts. With the two compared states relaxed and with the full k-points, the best magnetic state is antiferromagnetic, with moments of up to 2.1 μB, and lies 50 meV per Cr higher."]}, "run_times": {"relaxation_and_ground_state": ["The learned potential PET-OMat, first guess at the structure, which DFT may not use (2 atoms): 9 s on 4 vCPUs (Intel Xeon).", "r²SCAN single point, 16 runs: from 5 s (2 atoms, 8×8×8 k-mesh, spin-polarised) to 50 s (4 atoms, 2,048 k-points, spin-polarised, light settings) on 4 vCPUs (Intel Xeon), summing to 3.9 min.", "r²SCAN single point, 3 runs (8 atoms, 1,024 k-points, spin-polarised, light settings): 7 to 14 s each on 16 vCPUs, summing to 33 s.", "r²SCAN relaxation, 2 runs (2 atoms, 5 steps): 10 s (4,352 k-points) and 36 s (22×22×22 k-mesh) on 4 vCPUs (Intel Xeon).", "r²SCAN relaxation, 2 runs (4 atoms, spin-polarised): 9 s (720 k-points, 7 steps) and 31 s (4,320 k-points, 6 steps) on 16 vCPUs (Intel Xeon).", "r²SCAN single point with band energies (2 atoms, 13×13×13 k-mesh, bands at 588 k-points): 7 s on 4 vCPUs (Intel Xeon).", "Together these used 39 vCPU-minutes."]}}